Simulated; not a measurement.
{"formula": "Rh5In3", "space_group": "Cmmm", "property": "plasma frequency and Fermi velocity", "method": {"name": "r²SCAN", "program": "The DFT code and BoltzTraP2 26.3.1", "known_error": "In our tests on 28 metals, its plasma frequencies missed the measured ones by 13% in the median and were mostly too high, most of all in the magnets Fe and FeSn, at 1.7 and 2.6 times the measured."}, "notes": ["BoltzTraP2 interpolated the bands from 678 irreducible k-points. The sums over the Fermi surface are at 300 K, without spin–orbit coupling. The plasma frequency is Drude's, unscreened. All electrons are taken to have one mean free path λ, which isn't calculated. Correlations that make electrons heavier are left out."], "structure": {"cell": {"a": 6.904, "b": 8.57, "c": 4.283}, "sites": [["Rh", "2a", 0, 0, 0], ["Rh", "4e", 0.25, 0.25, 0], ["Rh", "4h", 0.2677, 0, 0.5], ["In", "2b", 0.5, 0, 0], ["In", "4j", 0, 0.2282, 0.5]], "relaxed_in": "r²SCAN", "starting_structure": "a calculated one from the Alexandria database"}, "values": {"plasma_frequency_eV": 3.52, "rms_fermi_velocity_1e5_m_per_s": 3.39, "resistivity_times_mean_free_path_1e-16_ohm_m2": 14.6, "lowest_plasma_frequency_eV": 3.35, "highest_plasma_frequency_eV": 3.72, "resistivity_times_mean_free_path_along_best_axis_1e-16_ohm_m2": 13.6, "resistivity_times_mean_free_path_along_worst_axis_1e-16_ohm_m2": 16.1}, "ground_state": {"method": "r²SCAN", "program": "dft", "energy_above_hull_meV_per_atom": 70, "magnetic_order": "none"}, "notes_on_the_results": {"notes": ["The plasma frequency is 3.72 eV along c, 3.47 along b and 3.35 along a, with a root mean square of 3.52. On their own k-mesh, these sums have 0.65 states per eV and atom at the Fermi level.", "The resistivity times λ is 13.6 × 10⁻¹⁶ Ω m² along b, 14.2 along c and 16.1 along a, with a harmonic mean of 14.6."]}, "run_times": {"this_property": ["r²SCAN single point with band energies (8 atoms, 360 k-points, bands at 112 k-points): 26 s on 4 vCPUs (AMD EPYC).", "r²SCAN single point with band energies, 4 runs (8 atoms, 360 k-points): from 10 s (bands at 275 k-points) to 14 s (bands at 320 k-points) on 16 vCPUs (AMD EPYC), summing to 46 s.", "BoltzTraP2, band interpolation and Boltzmann transport, 3 runs (8 atoms, 7 bands): from 4 s (112 irreducible k-points) to 6 s (678 irreducible k-points) on 4 vCPUs (Intel Xeon), summing to 14 s.", "Together these used 15 vCPU-minutes."]}}